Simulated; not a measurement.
{"formula": "C22H20N2O8", "space_group": "P-1", "property": "orbital make-up of the electronic states", "method": {"name": "r²SCAN+rVV10, with Löwdin's projections of the states", "program": "our DFT code", "known_error": "In our tests on 61 crystals, our DFT code and VASP agreed within 0.05 eV on a centre and 1 point on a share nine times in ten, but another choice of orbitals often changes a share by 10 to 60% of itself, and typically moves a centre by 0.1 eV, or by 0.3 for an early metal's d and 0.7 for a metal's p."}, "notes": ["Our DFT code projects the states on free atoms' orbitals, made orthogonal by Löwdin's method, and our own script averages over energy, so counts and shares are approximate.", "A shell's centre is the mean energy of the middle 80% of its filled states, over all its element's atoms, and its marks are the means around their 10% and 90% points. Its count includes its share of the bonds, so a formally empty shell has one too.", "Energies are from the valence-band top, and states are counted down to −12 eV. A shell may have gaps between its marks, so its centre is a mean and needn't be a level. Weight in a distant band can pull a mark far out, and the centre too.", "The shares of the highest filled and the lowest empty state are means over any states that are degenerate with them. Those within 0.3 eV can differ, since a flatter band nearby can outweigh that state.", "The rest of the states lies in shells that aren't named, such as most elements' outer s, or in no orbital, as between the atoms.", "The remaining notes are on the crystal's structure and ground state.", "In a crystal of molecules, the gap in r²SCAN+rVV10 was typically 35 to 45% narrower than by G₀W₀ in our tests."], "caution": "Some of these results are doubtful; see the notes after them.", "structure": {"cell": {"a": 6.139, "b": 7.41, "c": 11.123, "alpha": 90.72, "beta": 82.15, "gamma": 70.05}, "sites": [["C", "2i", 0.0077, 0.333, 0.1711], ["C", "2i", 0.0191, 0.1506, 0.8736], ["C", "2i", 0.0724, 0.7414, 0.2206], ["C", "2i", 0.0741, 0.7227, 0.713], ["C", "2i", 0.0697, 0.2453, 0.6684], ["C", "2i", 0.2258, 0.5377, 0.8421], ["C", "2i", 0.2519, 0.0286, 0.8572], ["C", "2i", 0.3017, 0.121, 0.6509], ["C", "2i", 0.3122, 0.5876, 0.7195], ["C", "2i", 0.392, 0.0125, 0.746], ["C", "2i", 0.457, 0.1025, 0.5308], ["H", "2i", 0.0003, 0.3326, 0.5953], ["H", "2i", 0.0915, 0.8354, 0.0396], ["H", "2i", 0.2292, 0.3566, 0.0323], ["H", "2i", 0.2529, 0.6448, 0.2069], ["H", "2i", 0.2218, 0.8477, 0.5288], ["H", "2i", 0.2335, 0.9467, 0.3951], ["H", "2i", 0.3277, 0.9473, 0.9308], ["H", "2i", 0.3658, 0.2057, 0.4692], ["H", "2i", 0.3885, 0.711, 0.4066], ["H", "2i", 0.4275, 0.0844, 0.2656], ["O", "2i", 0.0128, 0.1684, 0.3663], ["O", "2i", 0.2161, 0.284, 0.1098], ["O", "2i", 0.3197, 0.4303, 0.9188], ["O", "2i", 0.4979, 0.5344, 0.648], ["N", "2i", 0.3336, 0.8483, 0.4489]], "relaxed_in": "r²SCAN+rVV10", "starting_structure": "a measured one from the Crystallography Open Database"}, "values": {"filled_shells": {"C 2p": {"electrons_per_atom": 2.6, "centre_eV": -5.47, "lower_mark_eV": -9.8, "upper_mark_eV": -1.5}, "H 1s": {"electrons_per_atom": 0.6, "centre_eV": -6.87, "lower_mark_eV": -10.5, "upper_mark_eV": -3.5}, "O 2p": {"electrons_per_atom": 4.7, "centre_eV": -4.52, "lower_mark_eV": -8.9, "upper_mark_eV": -0.9}, "N 2p": {"electrons_per_atom": 3.8, "centre_eV": -8.21, "lower_mark_eV": -9.9, "upper_mark_eV": -5.0}}, "shares_within_0.3_eV_of_the_valence_band_top_percent": {"O 2p": 69, "C 2p": 26, "N 2p": 1, "H 1s": 1, "the rest": 4}, "shares_within_0.3_eV_of_the_conduction_band_bottom_percent": {"C 2p": 72, "O 2p": 23, "H 1s": 1, "N 2p": 1, "the rest": 4}, "shares_of_the_highest_filled_state_percent": {"O 2p": 70, "C 2p": 25, "N 2p": 1, "H 1s": 1, "the rest": 4}, "shares_of_the_lowest_empty_state_percent": {"C 2p": 72, "O 2p": 23, "H 1s": 1, "N 2p": 1, "the rest": 4}}, "ground_state": {"method": "r²SCAN+rVV10", "program": "our DFT code", "energy_above_hull_meV_per_atom": 243, "magnetic_order": "none"}, "notes_on_the_results": {"notes": ["What a shell has below the lowest energy that is counted, as in the 2s bands of N, O and F, is left out, so its count can be short. That limit may run through a band here, so the marks and centres of H 1s may depend on it.", "The remaining notes are on the crystal's structure and ground state.", "Its volume ends 6% smaller than in the measured structure from which it began. The calculation leaves out thermal and zero-point expansion."]}, "run_times": {"this_property": ["Our DFT code, r²SCAN+rVV10 single point with density of states (52 atoms, 60 k-points, 400-point k-mesh for the density of states): 92 s on 16 vCPUs (AMD EPYC)."]}}